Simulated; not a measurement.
{"formula": "TlSmSe2", "space_group": "R-3m", "property": "quasiparticle band gap", "method": {"name": "G₀W₀ from r²SCAN, without phonons or spin–orbit coupling, but for the values that name the coupling", "program": "our DFT code", "known_error": "In our tests on nine simple compounds of Tl, Pb or Bi, G₀W₀ from r²SCAN was 0.3 eV too wide on average with spin–orbit coupling."}, "notes": ["The 4f electrons of Sm are held in the core, so this is the gap between the other bands, and any 4f level inside it is missed. There is no harder PAW file with that core, so every run has the usual one for Sm.", "Spin–orbit coupling on Tl can narrow the gap by tenths of an eV or more where its p or d states form a band edge, above all a degenerate one.", "Our DFT code gives the quasiparticle levels, and our own scripts extrapolate them in plane waves and k-points and interpolate them onto a denser mesh of k-points.", "Coordinates of k are in the reciprocal axes of the conventional cell.", "The remaining notes are on the crystal's structure and ground state.", "Sm is calculated as trivalent, with its 4f electrons held in the core, so their moment and levels are left out. Its PAW file is pslibrary's, regenerated with an added f projector that was set by agreement with VASP.", "Sm's empty 4f level may really lie below the conduction band, and narrow the gap.", "The ground state's values with spin–orbit coupling are our DFT code's without it, plus the changes that VASP finds in r²SCAN, since our DFT code can't add it with our PAW files that hold 4f electrons in the core."], "structure": {"cell": {"a": 4.217, "c": 23.036}, "sites": [["Tl", "3a", 0, 0, 0], ["Sm", "3b", 0, 0, 0.5], ["Se", "6c", 0, 0, 0.2369]], "relaxed_in": "r²SCAN+rVV10", "starting_structure": "a calculated one from the Materials Project"}, "values": {"band_gap_eV": 2.25, "gap_type": "indirect", "valence_top_at": "zone-boundary point k = (0, 0, 1.5)", "conduction_bottom_at": "zone-boundary point k = (0, 0.5, 1)", "least_direct_gap_eV": 3.05, "least_direct_gap_at": "zone-boundary point k = (0, 0, 1.5)", "numerical_error_eV": 0.08, "quasiparticle_weight_at_valence_top": 0.78, "quasiparticle_weight_at_conduction_bottom": 0.79, "gap_between_the_same_states_in_r²SCAN_eV": 1.38, "gap_between_the_same_states_with_bare_exchange_eV": 6.8, "band_gap_with_spin_orbit_eV": 2.21, "least_direct_gap_with_spin_orbit_eV": 2.88}, "ground_state": {"method": "r²SCAN+rVV10", "program": "our DFT code", "energy_above_hull_meV_per_atom": 0, "band_gap_eV": 1.35, "band_gap_with_spin_orbit_eV": 1.31, "magnetic_order_without_4f_moments": "none"}, "notes_on_the_results": {"notes": ["G₀W₀ starts from r²SCAN without rVV10, whose gap on this structure is 1.38 eV.", "On 128 k-points, with the screening and the empty bands cut off at 100 eV, G₀W₀'s gap is an unconverged 1.98 eV. Extrapolating the mesh, from 32 and 128 points, changes that by +0.02 eV. Extrapolating the basis, by runs with harder PAW files and cutoffs of up to 400 eV on a coarser mesh, and by a remainder that is fitted to higher cutoffs in small cells, changes it by +0.25 eV. The numerical error is about ±0.08 eV, mostly from carrying the basis's effect from the coarser mesh to the edge states.", "G₀W₀ was first run on another pair of k-meshes, to place the band edges. The final two were chosen to include the k-points of those edges and of the ground state's least direct gap, where symmetry fixes them. The times include the first pair.", "The gap with spin–orbit coupling is G₀W₀'s, less the 0.04 eV that the coupling takes from the gap in VASP's r²SCAN on this structure. That is only an estimate. The least direct gap with it is estimated in the same way. The coupling can't be added in our DFT code, since our PAW files with 4f electrons in the core are only scalar-relativistic."]}, "run_times": {"this_property": ["Our DFT code, G₀W₀@r²SCAN quasiparticle energies with their ground state, 5 runs (4 atoms): from 5 s (4 k-points, 297 bands, 100 eV screening cutoff) to 21 s (108 k-points, 297 bands, 100 eV screening cutoff) on 4 vCPUs (AMD EPYC), summing to 63 s.", "Our DFT code, G₀W₀@r²SCAN quasiparticle energies with their ground state (4 atoms, 4 k-points, 2,181 bands, 400 eV screening cutoff): 14 s on 16 vCPUs (AMD EPYC).", "Our DFT code, r²SCAN+rVV10 single point with band energies (4 atoms, 100 k-points, bands at 22 k-points): 5 s on 4 vCPUs (AMD EPYC).", "Our DFT code, G₀W₀@r²SCAN quasiparticle energies with their ground state, 2 runs (4 atoms, 297 bands, 100 eV screening cutoff): 22 s (32 k-points) and 92 s (128 k-points) on 4 vCPUs (Intel Xeon).", "Our DFT code, r²SCAN+rVV10 single point with band energies (4 atoms, 100 k-points, bands at 8 k-points): 3 s on 16 vCPUs (Intel Xeon).", "Together these used 17 vCPU-minutes."]}}